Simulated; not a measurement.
{"formula": "K2UGeO6", "space_group": "P4_2/m", "property": "Bader charges", "method": {"name": "r²SCAN, with Bader's analysis of the density", "program": "our DFT code", "known_error": "In our tests on over 100 crystals, our DFT code's and VASP's mean charges of an element differed by 0.01 e in the median, and by about 0.3 e at most, in perchlorates, where our DFT code's match a calculation with all the electrons."}, "notes": ["Sites are numbered by element in the order of the structure's list, and are given only where an element's atoms differ by 0.05 e or more.", "A Bader charge is not an oxidation state: in a salt it's usually smaller, and in an alloy it also counts how the atoms share the space.", "Our own script averages the atoms' charges, and gives any maximum of the density on a bond between two like atoms of a non-metal or metalloid to those atoms.", "The values leave out spin–orbit coupling.", "The remaining notes are on the crystal's structure and ground state.", "Where empty 5f levels set the gap, that in r²SCAN can be far narrower than a hybrid functional's, and we haven't tested it against measurement.", "With spin–orbit coupling a gap in r²SCAN is usually too narrow, so it needn't be nearer the real one than the gap without."], "structure": {"cell": {"a": 5.772, "c": 9.747}, "sites": [["K", "2c", 0, 0.5, 0], ["K", "2e", 0, 0, 0.25], ["U", "2d", 0, 0.5, 0.5], ["Ge", "2f", 0.5, 0.5, 0.25], ["O", "4j", 0.2056, 0.1197, 0], ["O", "8k", 0.2657, 0.3852, 0.3447]], "relaxed_in": "r²SCAN", "starting_structure": "a calculated one from the Open Quantum Materials Database"}, "values": {"mean_charges_e": {"K": 0.87, "U": 3.05, "Ge": 2.43, "O": -1.2}, "charges_of_unlike_sites_e": {"O1": -1.04, "O2": -1.29}, "mean_basin_volumes_Å3": {"K": 19.6, "U": 14.8, "Ge": 8.4, "O": 16.7}}, "ground_state": {"method": "r²SCAN", "program": "our DFT code", "energy_above_hull_meV_per_atom": 0, "magnetic_order": "none"}, "run_times": {"this_property": ["Our DFT code, r²SCAN single point with Bader charges (20 atoms, 128 k-points): 22 s on 4 vCPUs (AMD EPYC)."]}}